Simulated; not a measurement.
{"formula": "Ta3S2", "space_group": "Aem2", "property": "dilute substitutional solute", "of": {"solute": "Si"}, "method": {"name": "r²SCAN supercell, relaxed in a fixed cell and corrected for its strain", "program": "dft", "known_error": "In pure non-magnetic metals, plain r²SCAN missed 22 measured heats of solution by 0.13 eV on average and up to 0.5, 32 changes of volume by 0.6 Å³ and up to 3.8, with transition metals' the worst, and 18 bindings with a vacancy by 0.07 eV and up to 0.2, and all three heats at saturation were 0.3 to 0.7 eV too high; no compound was checked."}, "notes": ["One atom of Si took the place of one of Ta or S in a supercell of 60 atoms that repeats every 9.4 Å, and the atoms were relaxed in the fixed cell. Each of six unlike sites was calculated.", "An element's sites are numbered in the order in which the structure lists them.", "The values leave out spin–orbit coupling."], "caution": "Some of these results are doubtful; see the notes after them.", "values": {"replaces": "Ta", "site": ["Ta", "4c", 0.0055, 0.25, 0], "heat_of_solution_from_its_element_eV": -0.36, "chemical_potential_of_the_replaced_atom_for_that_heat_from_its_element_eV": -0.21, "heat_of_solution_at_saturation_eV": 1.07, "change_of_volume_Å3_per_solute_atom": -7.9}, "structure": {"cell": {"a": 7.497, "b": 17.327, "c": 5.645}, "sites": [["Ta", "4c", 0.0055, 0.25, 0], ["Ta", "4c", 0.3423, 0.25, 0.2669], ["Ta", "8d", 0.1045, 0.1082, 0.2517], ["Ta", "8d", 0.2802, 0.1669, 0.7445], ["S", "8d", 0.1717, 0.0412, 0.8773], ["S", "8d", 0.4155, 0.1172, 0.3749]], "relaxed_in": "r²SCAN", "starting_structure": "a measured one from the Crystallography Open Database"}, "ground_state": {"method": "r²SCAN", "program": "dft", "energy_above_hull_meV_per_atom": 0, "magnetic_order": "none"}, "notes_on_the_results": {"notes": ["Its heat of solution on Ta1 is −0.36 eV, counted from Si (space group Fd-3m), so dissolving it gives off heat. That is for the growth of the host that favours the solute most, with a chemical potential, counted from the element at 0 K, of −0.21 eV for Ta, in equilibrium with solid Ta₂S₃ (structure by analogy). The heat would be 1.21 eV on S1, 1.31 eV on S2, 2.30 eV on Ta4, 2.46 eV on Ta2 and 2.86 eV on Ta3, in the growth that favours each. So those differences needn't be site preferences. The Si prefers the site of Ta1 to that of S1 by 1.86 eV where the host is grown poorest in Ta, and the site of Ta1 to that of S1 by 1.37 eV where it is poorest in S. At saturation the heat on Ta1 is 1.07 eV, with chemical potentials, counted from the elements at 0 K, of −1.44 eV for Si and −0.21 eV for Ta, in equilibrium with solid Ta₂S₃ (structure by analogy) and solid Ta₅Si₃ from the Materials Project. That heat depends on how stable solid Ta₂S₃ really is, for which only a predicted structure was used. The higher the heat at saturation, the less dissolves.", "With the Si on Ta1, relaxing moves the nearest atoms: 12 Ta by 0.05 Å inwards on average. The Si ends 0.03 Å off the site, and as nearest neighbours has 12 Ta at 2.75 to 2.90 Å. By the cell's stress and the host's bulk modulus, each atom of Si would shrink the crystal by 7.9 Å³, or 43% of a mean atom's volume. For the fixed cell's strain, 0.02 eV has been taken off its energy there. This state has no moments, and no run started with one on the solute.", "On S1 the Si would change the volume by +0.4 Å³, and has 4 Ta at 2.57 to 2.62 Å and 2 S at 2.76 to 3.06 Å. On S2 it would change the volume by +1.1 Å³, and has 4 Ta at 2.51 to 2.57 Å. On Ta4 it would change the volume by −1.2 Å³, and has 3 S at 2.39 to 3.03 Å and 5 Ta at 2.58 to 2.88 Å. On Ta2 it would change the volume by −3.3 Å³, and has 2 S at 2.57 Å and 6 Ta at 2.74 to 2.99 Å.", "No site between the atoms was calculated. Each cell was relaxed again after the Si had been pushed 0.3 Å off its place, so that no symmetry could hold it. That gained no more than 0.02 eV. A lower form may still have been missed. Zero-point motion and the entropy of vibrations are left out.", "Only the neutral solute was calculated. The host's bands only touch or overlap slightly, so the real crystal may have a gap, and a charged solute may then cost less.", "The remaining notes are on the crystal's structure and ground state.", "The ground state's bands, in r²SCAN, touch or overlap only slightly, and that functional can close a real gap."]}, "run_times": {"this_property": ["Choice of a supercell: 2 s on 16 vCPUs (AMD EPYC).", "r²SCAN single point, 15 runs: from 54 s (60 atoms, 18 k-points, spin-polarised) to 5.6 min (60 atoms, 144 k-points) on 16 vCPUs (AMD EPYC), summing to 35 min.", "r²SCAN relaxation in a fixed cell, 18 runs (60 atoms, 18 k-points): from 42 s (5 steps) to 1.9 min (9 steps) on 16 vCPUs (AMD EPYC), summing to 21 min.", "Together these used 15 vCPU-hours.", "Its runs, timed or not, include those on the perfect crystal, but not any shared ones behind its elements' energies and its competing phases."]}}